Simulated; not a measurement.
{"reaction": "Ca(iPr-amd)2 + H2O → Ca(OH)(iPr-amd) + HiPr-amd", "what": "Exchange of iPr-amd in bis(N,N'-diisopropylacetamidinato)calcium with H2O, in the gas", "ligands": {"iPr-amd": "N,N'-diisopropylacetamidinato", "OH": "hydroxo"}, "about": "Each species is calculated as one uncharged molecule in vacuum, in its lowest form found, whatever its form in a real solid, liquid or vapour. Molecules are chosen to fill series, and some have never been made.", "series": ["Exchange of iPr-amd in M(iPr-amd)2 with H2O, in the gas", "Exchange of X in CaX2 with H2O, in the gas"], "method": {"program": "The DFT code, in Gaussian basis sets, with all electrons and scalar relativity (X2C).", "structures": "Shapes, conformers and spins were searched with the learned potential OrbMol-v2. The lowest few of each spin were then relaxed in PBE0-D3(BJ), which also gave the harmonic vibrations. That used x2c-TZVPPall on C and H, and the energies' basis on other atoms.", "energies": "Single points on those structures, each with a search for lower electronic states, in x2c-TZVPPall (quadruple zeta from K on) with added diffuse functions, and with no counterpoise correction. Open shells are unrestricted, and so is a singlet where that lowers it. Each species has the spin that is lowest in ωB97M-V, which is the main method. ωB97M(2) is a double hybrid.", "thermal_terms": "An ideal gas at 1 bar, of rigid rotors with PBE0-D3(BJ)'s unscaled harmonic vibrations. The entropy of modes under about 100 cm⁻¹ is damped by Grimme's formula. Only one conformer counts, so entropies and free energies of floppy molecules are rough. All the methods share these terms, and the spin–orbit shift.", "charges_and_bond_orders": "Intrinsic charges and spin populations come from the DFT code's own form of intrinsic atomic orbitals, and bond orders are Wiberg–Mayer indices in similar orbitals.", "spin_orbit_coupling": "Only degenerate radicals' first-order lowering is counted, from their PBE0 orbitals, or for a free atom from the DFT code's built-in PBE atom."}, "check_against_measurements": "This reaction counts as unchecked, as the check had too few cases like it. On 30 measured exchange enthalpies (nearly all the mean, per ligand, of replacing all of a centre's halides, methyls or hydrides with HF or water), ωB97M-V is off by a mean of 5 kJ/mol (11%), and passes the marks that were set beforehand.", "check_of_the_search": "Of 139 random reactions that were searched again, with 2.5 times the effort and other random starts, 0 of 263 species and 2 of 32 saddles came out over 4 kJ/mol lower. The largest fall in a barrier was 41 kJ/mol (13%). The reaction enthalpies moved by a mean of 0.1 kJ/mol (0.04%). That leaves out 1 whose repeat hadn't ended.", "products_less_reactants": {"enthalpy_at_298_K_kJ_per_mol": {"ωB97M-V": 39.1, "PBE0-D3(BJ)": 42.8, "r²SCAN-D4": 37.7, "ωB97M(2)": 43.3}, "agreement": "The 4 values agree on its sign. They span 6 kJ/mol, or 14% of ωB97M-V's.", "its_parts_kJ_per_mol": {"ωB97M-V electronic energy": 36.6, "spin–orbit shift": 0.0, "PBE0-D3(BJ) zero-point energy": 6.4, "heating to 298 K": -3.9}, "PBE0-D3(BJ)_entropy_at_298_K_J_per_mol_K": 53, "ωB97M-V_Gibbs_energy_at_1_bar_kJ_per_mol": {"298 K": 23, "500 K": 11, "700 K": -1}, "D3(BJ)_dispersion's_part_of_PBE0's_value_kJ_per_mol": 14.3}, "barrier": {"path": "One step, in the reactant's spin, in which one molecule of the co-reactant binds to the centre, and passes a hydrogen to the leaving ligand's donor atom. No other mechanism was searched, and one may be faster. Any complex of the two reactants isn't calculated here. Where a Lewis acid meets a base such as NH3 or H2O, the barrier from their complex can be higher by 100 kJ/mol or more.", "search": "It's the lowest found in 48 tries with the learned potential OrbMol-v2, refined in PBE0-D3(BJ). Only the potential's own saddle, which lies close by, was followed downhill to both sides.", "check_against_measurements": "This kind of step is unchecked, as the check had no such case. A check on 9 measured activation energies (of β-hydride elimination from alkyls of B, Al and Ga, and of the decay of SiH4, Si2H6 and GeH4) missed its marks, as only 5 gave a saddle in PBE0. With ωB97M-V added for such saddles, 9 of the same cases give one, and ωB97M-V is off by a mean of 10 kJ/mol (6.3%), and most on Si2H6, whose saddle lies under its products. Its changes between like molecules are 83% off, and too few are clear for a verdict.", "notes": ["The saddle lies below the separate reactants, which first bind to each other.", "In enthalpy the saddle lies below the separate products, so parting those takes more than this barrier."], "from_the_separate_reactants_to_the_saddle_without_tunnelling": {"enthalpy_at_298_K_kJ_per_mol": {"ωB97M-V": -69.7, "PBE0-D3(BJ)": -74.4, "r²SCAN-D4": -80.7, "ωB97M(2)": -67.1}, "agreement": "The 4 values agree on its sign. They span 14 kJ/mol, or 20% of ωB97M-V's.", "its_parts_kJ_per_mol": {"ωB97M-V electronic energy": -64.0, "spin–orbit shift": 0.0, "PBE0-D3(BJ) zero-point energy": -0.4, "heating to 298 K": -5.3}, "PBE0-D3(BJ)_entropy_at_298_K_J_per_mol_K": -174, "ωB97M-V_Gibbs_energy_at_1_bar_kJ_per_mol": {"298 K": -18, "500 K": 18, "700 K": 53}, "D3(BJ)_dispersion's_part_of_PBE0's_value_kJ_per_mol": -22.2}, "saddle_in_PBE0-D3(BJ)": {"imaginary_wavenumber_cm⁻¹": 684, "breaking": [{"bond": "O–H", "length_Å": 1.17, "order": 0.46}, {"bond": "Ca–N", "length_Å": 2.665, "order": 0.06}], "forming": [{"bond": "N–H", "length_Å": 1.332, "order": 0.41}, {"bond": "Ca–O", "length_Å": 2.26, "order": 0.16}], "moving_hydrogen's_intrinsic_charge_e": 0.31, "centre's_intrinsic_charge_e": 1.75, "atoms_Å": "Ca 0.000 0.000 0.000; C 2.934 1.483 2.039; C 1.590 1.908 2.610; C 1.396 1.305 3.999; N 0.557 1.503 1.692; C -0.664 2.030 1.705; C -1.061 3.135 2.653; N -1.533 1.530 0.838; C -2.898 1.982 0.763; C -3.804 0.776 0.548; C -3.078 2.996 -0.362; H 2.971 0.395 1.931; H 3.758 1.782 2.691; H 3.093 1.929 1.056; H 1.622 3.003 2.717; H 2.196 1.605 4.680; H 0.444 1.611 4.436; H 1.394 0.214 3.932; H -1.736 2.749 3.420; H -0.202 3.573 3.153; H -1.591 3.925 2.121; H -3.213 2.459 1.700; H -4.852 1.074 0.465; H -3.523 0.254 -0.370; H -3.705 0.073 1.377; H -2.791 2.548 -1.316; H -4.116 3.331 -0.439; H -2.445 3.871 -0.204; C -1.933 -2.979 -3.536; C -2.297 -1.871 -2.553; C -2.375 -0.531 -3.270; N -1.325 -1.776 -1.481; C -1.468 -2.434 -0.322; C -2.650 -3.345 -0.125; N -0.584 -2.191 0.615; C -0.616 -2.825 1.914; C 0.800 -2.851 2.469; C -1.550 -2.086 2.866; H -2.675 -3.059 -4.334; H -0.963 -2.767 -3.992; H -1.861 -3.947 -3.037; H -3.291 -2.084 -2.144; H -2.689 0.259 -2.585; H -1.398 -0.258 -3.673; H -3.089 -0.571 -4.095; H -2.539 -3.966 0.758; H -3.554 -2.745 0.001; H -2.803 -3.990 -0.989; H -0.951 -3.868 1.838; H 0.833 -3.337 3.446; H 1.178 -1.831 2.589; H 1.470 -3.382 1.792; H -1.238 -1.042 2.959; H -2.577 -2.095 2.498; H -1.538 -2.537 3.862; O 0.829 -0.669 -1.993; H -0.132 -1.324 -1.864; H 1.544 -1.144 -2.410"}}, "rates": {"method": "Transition-state theory for this one path, with no tunnelling or recrossing, for a free precursor molecule in 100 Pa of the co-reactant. It's capped where the step or its reverse would outrun the collisions of hard spheres 5 Å across. Where the two bind by over about 90 kJ/mol, most of the precursor can be held as their complex, and reacts more slowly than this. It's the forward rate alone, in the high-pressure limit, so a small molecule at a reactor's pressure can be far slower, and a surface far faster. The rates aren't checked against measurements, and an error of 10 kJ/mol changes one 8-fold at 300 °C. The methods share their entropies, whose error can be tenfold too, and isn't in the spread.", "200 °C": {"log10_of_the_rate_per_s": {"ωB97M-V": 5.2, "PBE0-D3(BJ)": 4.8, "r²SCAN-D4": 5.4, "ωB97M(2)": 4.7}, "spread_across_methods_in_powers_of_ten": 0.6, "in_ωB97M-V": {"set_by": "the products' parting", "ΔH_kJ_per_mol": 38, "log10_of_the_prefactor_of_exp(−ΔH/RT)_per_s": 9.4}}, "300 °C": {"log10_of_the_rate_per_s": {"ωB97M-V": 6.0, "PBE0-D3(BJ)": 5.6, "r²SCAN-D4": 6.1, "ωB97M(2)": 5.6}, "spread_across_methods_in_powers_of_ten": 0.5, "in_ωB97M-V": {"set_by": "the products' parting", "ΔH_kJ_per_mol": 38, "log10_of_the_prefactor_of_exp(−ΔH/RT)_per_s": 9.4}}, "400 °C": {"log10_of_the_rate_per_s": {"ωB97M-V": 6.4, "PBE0-D3(BJ)": 6.2, "r²SCAN-D4": 6.6, "ωB97M(2)": 6.2}, "spread_across_methods_in_powers_of_ten": 0.4, "in_ωB97M-V": {"set_by": "the saddle", "ΔH_kJ_per_mol": -68, "log10_of_the_prefactor_of_exp(−ΔH/RT)_per_s": 1.1}}}, "species": [{"species": "Ca(iPr-amd)2", "name": "bis(N,N'-diisopropylacetamidinato)calcium", "formula": "C16H34CaN4", "spin": "singlet", "starts_relaxed": {"by the learned potential": 48, "by DFT, until clearly higher": 2}, "in_PBE0-D3(BJ)": {"bonds_to_the_centre": [{"ligand": "iPr-amd", "count": 2, "binds": "by 2 of its 2 possible donor atoms", "distances_Å": {"Ca–N": [2.322, 2.323]}, "sum_of_those_bonds'_orders": 0.39, "ligand's_intrinsic_charge_e": -0.87}], "angles_degrees": {"N–Ca–N": [58, 138, 141]}, "centre's_charge_e": {"intrinsic": 1.74, "Bader": 1.6}, "dipole_moment_D": 0.03, "highest_filled_level_eV": -5.31, "orbital_gap_eV": 4.92, "zero_point_energy_kJ_per_mol": 1278.3, "entropy_at_298_K_J_per_mol_K": 764, "strongest_harmonic_infrared_bands_[cm⁻¹,km/mol]": [[1458, 204], [1557, 1457], [3036, 218], [3112, 288], [3123, 283]], "atoms_Å": "Ca 0.000 0.000 0.000; C -3.092 1.525 1.734; C -2.071 2.594 1.375; C -2.634 3.524 0.305; N -0.863 1.941 0.940; C 0.324 2.538 0.943; C 0.524 3.944 1.452; N 1.345 1.836 0.461; C 2.689 2.355 0.452; C 3.415 1.814 -0.771; C 3.440 1.972 1.724; H -3.322 0.912 0.857; H -4.026 1.968 2.087; H -2.705 0.868 2.515; H -1.898 3.187 2.285; H -3.563 3.996 0.635; H -1.922 4.311 0.051; H -2.841 2.956 -0.606; H 0.756 4.610 0.617; H -0.358 4.330 1.954; H 1.365 3.990 2.144; H 2.693 3.450 0.373; H 4.442 2.180 -0.820; H 3.449 0.721 -0.737; H 2.899 2.107 -1.687; H 3.486 0.883 1.814; H 4.462 2.358 1.718; H 2.934 2.355 2.612; C 0.836 -1.717 -3.868; C -0.521 -1.618 -3.176; C -1.296 -0.420 -3.704; N -0.369 -1.481 -1.749; C -0.331 -2.536 -0.942; C -0.525 -3.931 -1.484; N -0.125 -2.293 0.348; C -0.137 -3.326 1.353; C 0.610 -2.813 2.575; C -1.557 -3.733 1.733; H 0.727 -1.814 -4.951; H 1.423 -0.817 -3.662; H 1.406 -2.573 -3.503; H -1.098 -2.517 -3.431; H -2.278 -0.358 -3.232; H -0.755 0.505 -3.485; H -1.434 -0.480 -4.785; H -0.325 -4.695 -0.738; H -1.554 -4.056 -1.828; H 0.125 -4.107 -2.341; H 0.395 -4.225 1.008; H 0.643 -3.566 3.366; H 0.111 -1.926 2.978; H 1.634 -2.540 2.315; H -2.104 -2.862 2.105; H -2.101 -4.124 0.872; H -1.558 -4.498 2.514"}}, {"species": "H2O", "name": "water", "formula": "H2O", "smiles": "O", "spin": "singlet"}, {"species": "Ca(OH)(iPr-amd)", "name": "(N,N'-diisopropylacetamidinato)(hydroxo)calcium", "formula": "C8H18CaN2O", "spin": "singlet", "starts_relaxed": {"by the learned potential": 32, "by DFT, until clearly higher": 2}, "in_PBE0-D3(BJ)": {"bonds_to_the_centre": [{"ligand": "OH", "count": 1, "distances_Å": {"Ca–O": 2.021}, "bond_order": 0.37, "relaxed_force_constant_N_per_m": 237, "ligand's_intrinsic_charge_e": -0.95}, {"ligand": "iPr-amd", "count": 1, "binds": "by 2 of its 2 possible donor atoms", "distances_Å": {"Ca–N": [2.318, 2.321]}, "sum_of_those_bonds'_orders": 0.4, "ligand's_intrinsic_charge_e": -0.87}], "angles_degrees": {"N–Ca–N": [58], "N–Ca–O": [150, 151]}, "centre's_charge_e": {"intrinsic": 1.82, "Bader": 1.62}, "dipole_moment_D": 2.57, "highest_filled_level_eV": -5.61, "orbital_gap_eV": 4.96, "zero_point_energy_kJ_per_mol": 672.1, "entropy_at_298_K_J_per_mol_K": 538, "strongest_harmonic_infrared_bands_[cm⁻¹,km/mol]": [[390, 122], [587, 306], [1552, 787], [3114, 127], [3124, 143]], "atoms_Å": "Ca 0.000 0.000 0.000; O 0.673 -1.864 -0.399; H 0.991 -2.741 -0.580; C 2.374 2.242 2.081; C 0.960 2.801 2.045; C 0.339 2.759 3.437; N 0.193 2.041 1.088; C -0.925 2.502 0.533; C -1.463 3.881 0.823; N -1.569 1.682 -0.292; C -2.768 2.089 -0.983; C -2.444 2.710 -2.338; C -3.669 0.876 -1.161; H 3.001 2.796 2.783; H 2.360 1.195 2.398; H 2.836 2.294 1.094; H 1.042 3.854 1.739; H -0.671 3.174 3.434; H 0.273 1.724 3.782; H 0.937 3.322 4.157; H -1.717 4.400 -0.101; H -2.379 3.804 1.413; H -0.757 4.491 1.378; H -3.331 2.827 -0.397; H -3.351 3.021 -2.862; H -1.921 1.982 -2.965; H -1.795 3.581 -2.232; H -3.158 0.108 -1.750; H -3.931 0.443 -0.194; H -4.591 1.139 -1.683"}}, {"species": "HiPr-amd", "name": "N,N'-diisopropylacetamidine", "formula": "C8H18N2", "smiles": "CC(=NC(C)C)NC(C)C", "spin": "singlet"}], "run_times": ["search over shapes, conformers and spins, with the learned potential OrbMol-v2, 4 runs (3 to 55 atoms): 13 to 831 s each on 4 vCPUs (AMD EPYC, Intel Xeon).", "PBE0-D3(BJ) relaxations and vibrations, in the DFT code (55 atoms): 860 s on 32 vCPUs (AMD EPYC).", "single points in four functionals, with PBE0's charges and bond orders, in the DFT code, 2 runs (55 to 58 atoms): 441 to 511 s each on 32 vCPUs (AMD EPYC).", "PBE0-D3(BJ) relaxations and vibrations, in the DFT code (3 atoms): 7 s on 4 vCPUs (AMD EPYC).", "single points in four functionals, with PBE0's charges and bond orders, in the DFT code (3 atoms): 13 s on 4 vCPUs (AMD EPYC).", "PBE0-D3(BJ) relaxations and vibrations, in the DFT code, 2 runs (28 to 30 atoms): 95 to 265 s each on 16 vCPUs (AMD EPYC).", "single points in four functionals, with PBE0's charges and bond orders, in the DFT code, 2 runs (28 to 30 atoms): 60 to 276 s each on 16 vCPUs (AMD EPYC).", "search for the saddle point, with the learned potential OrbMol-v2 (58 atoms): 2,094 s on 4 vCPUs (Intel Xeon).", "PBE0-D3(BJ) saddle search and vibrations, in the DFT code (58 atoms): 619 s on 32 vCPUs (AMD EPYC)."]}